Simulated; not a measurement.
{"formula": "CaV2O6", "space_group": "C2/m", "property": "each d shell's own U and V, and the gap and moments with them", "method": {"name": "linear response for U and V in r²SCAN, starting from the crystal as relaxed in r²SCAN", "program": "dft", "settings": {"element": "V"}, "run_in": "r²SCAN+U+V", "as_run": ["The DFT code calculated U and V by linear response in r²SCAN, without spin and with no atom moved, and repeated that until they were self-consistent."], "by_quantity": ["band gap: r²SCAN with its own U and V"], "in_general": "U, the repulsion within a d shell, and V, that with the ligands' p shells, come from their occupations' response to shifted levels, self-consistently in r²SCAN, on the ground state's structure and magnetic order. A U belongs to its functional and orbitals, here the 2+ ions'. Gaps missed measured ones by 0.4 eV on average in chlorides, bromides and chalcogenides, and 1 in oxides. MnF₂'s is over 3 eV too narrow. The DFT code calculates the states, their responses and each U and V. Our own scripts take means, gaps and orbitals' shares from its outputs, and the middle of any V that it gives only as a range.", "caveats": ["U and V are calculated, but the orbitals on which they act were chosen here partly for giving gaps nearer to some measured ones, perhaps including this crystal's."]}, "notes": ["The DFT code calculated U and V by linear response in r²SCAN, without spin and with no atom moved, and repeated that until they were self-consistent."], "structure": {"cell": {"a": 10.114, "b": 3.636, "c": 7.131, "beta": 103.5}, "sites": [["Ca", "2a", 0, 0, 0], ["V", "4i", 0.2362, 0, 0.6712], ["O", "4i", 0.0902, 0, 0.7284], ["O", "4i", 0.246, 0, 0.3964], ["O", "4i", 0.3601, 0, 0.874]], "relaxed_in": "r²SCAN", "starting_structure": "a calculated one from the Materials Project"}, "values": {"mean_U_by_linear_response_in_r²SCAN_in_eV": 6.34, "mean_V_to_the_ligands_by_linear_response_in_r²SCAN_in_eV": 1.31, "band_gap_by_r²SCAN+U+V_in_eV": 4.46, "band_gap_by_r²SCAN+U_with_its_own_U_and_no_V_in_eV": 3.85, "largest_moment_of_an_atom_by_r²SCAN+U+V_in_μB": 0}, "notes_on_the_results": {"notes": ["U: V 6.34 eV. V: V–O 1.38 eV at 1.62 Å and 1.10 eV at 1.99 Å, with 1.26 to 1.54 eV at lengths between.", "Raising the d levels of one V atom drives electrons out of its shell at 0.431 per eV with the potential held, and at 0.118 once the other electrons have responded. U is roughly the difference of those two rates' reciprocals.", "Occupations of the natural d orbitals, out of 1: V, 2.97 electrons, 0.38, 0.35, 0.29, 0.27, 0.20 of each spin.", "Band gap: U and V give 4.46 eV, the same U alone gives 3.85 eV, and plain r²SCAN gives 3.20 eV.", "Within 0.3 eV of the k-mesh's band edges, the valence band is 98% O p, and the conduction band 81% V d and 15% O p. Here d is counted on the 2+ ions' orbitals."]}, "run_times": {"this_calculation": ["r²SCAN+U+V self-consistent Hubbard parameters by DFPT with ground states and bands (9 atoms, 16 k-points, 16-point q-mesh): 15 min on 4 vCPUs (Intel Xeon)."]}}